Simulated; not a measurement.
{"formula": "BeBr2", "space_group": "Ibam", "property": "relaxed structure and ground state", "method": {"name": "r²SCAN-L", "program": "VASP 6.6.1", "in_general": "The crystal is relaxed with density functional theory in VASP, a plane-wave PAW code, using r²SCAN-L, a meta-GGA functional that takes the density's Laplacian in place of the orbitals' kinetic energy, with spin. DFT starts from a learned potential's guess (PET-MAD or PET-OMat) where that lies near the starting structure, and from the starting structure too where the guess goes far. A few collinear magnetic orders are tried wherever a moment survives, and the relaxation keeps the starting symmetry unless such an order lowers it. All this is at 0 K, for perfectly ordered crystals, without zero-point energy, spin–orbit coupling, a Hubbard U or long-range dispersion forces. VASP gives the energies, forces and stresses, and our own optimiser moves the atoms and the cell, with the stress corrected for the finite cutoff. With moments it converges badly in VASP at these settings. In our tests on 16 small magnets a tenth of its runs failed, and only four crystals had a result after four or more hours on 16 CPUs. Four elements that it doesn't take here converged in it to energies that seem too low by over 0.1 eV per atom, and a compound could do the same.", "caveats": ["In our tests this functional took one or more elements, which it isn't run on, to energies that seem too low by over 0.1 eV per atom. A compound could do the same."]}, "structure": {"cell": {"a": 5.7, "b": 10.627, "c": 5.56}, "sites": [["Be", "4a", 0, 0, 0.25], ["Br", "8j", 0.21, 0.1129, 0]], "relaxed_in": "r²SCAN-L", "starting_structure": "a measured one from the Crystallography Open Database", "before_relaxation": {"space_group": "Ibam", "cell": {"a": 5.569, "b": 10.405, "c": 5.543}, "sites": [["Be", "4a", 0, 0, 0.25], ["Br", "8j", 0.2142, 0.115, 0]]}}, "values": {"volume_Å3_per_atom": 28.06, "density_g_per_cm3": 3.33, "formation_energy_eV_per_atom": -1.095, "band_gap_eV": 5.69, "least_direct_gap_eV": 5.93, "magnetic_order": "none"}, "measured": ["Measured at an unlisted temperature: a = 5.569 Å, b = 10.405 Å and c = 5.543 Å (Zhurnal Neorganicheskoi Khimii 45, 1619, 2000; COD 1526850). The relaxed volume is 4.9% larger. In the measured cell, the relaxed fractional coordinates put every atom within 0.04 Å of its measured place."], "notes_on_the_results": {"notes": ["Relaxed BeBr₂: space group Ibam, 6 atoms in the primitive cell, 28.06 Å³ per atom, 3.33 g/cm³", "Neighbours: Be has 4 Br at 2.19 Å [BeBr₄ tetrahedron, angles 101 to 114°]. Br has 2 Be at 2.19 Å (79° apart). The shortest Be–Be distance is 2.78 Å.", "The strongest bonds, judged by their lengths, form chains, and the shortest contact between those is Br–Br at 4.05 Å.", "Formation energy: −1.095 eV per atom, from hcp Be (space group P6_3/mmc) and solid Br₂ (space group Cmce).", "Magnetism: no moments survive from a start with parallel spins.", "Band gap (r²SCAN-L): 5.69 eV, indirect, from a point near k = (0.54, 0, 0) to Γ. The least direct gap is 5.93 eV, at Γ. Here k is in the reciprocal axes of the conventional cell."]}, "run_times": {"this_calculation": ["VASP, r²SCAN-L single point (6 atoms, 32 k-points, spin-polarised, light settings): 1.9 min on 4 vCPUs (AMD EPYC).", "The learned potential PET-OMat, finite-difference Hessian to precondition DFT's relaxation, 2 runs (6 atoms): 8 to 9 s each on 4 vCPUs (AMD EPYC).", "VASP, r²SCAN-L relaxation (6 atoms, 32 k-points, 3 steps): 7.8 min on 4 vCPUs (AMD EPYC).", "VASP, r²SCAN-L relaxation (6 atoms, 128 k-points, 3 steps): 4.0 min on 16 vCPUs (AMD EPYC).", "VASP, r²SCAN-L single point with band energies (6 atoms, 72 k-points, bands at 97 k-points): 3.3 min on 4 vCPUs (AMD EPYC).", "Together these used 2.0 vCPU-hours."]}}